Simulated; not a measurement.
{"formula": "V2P3O10", "space_group": "P2_1/m", "property": "effective masses", "method": {"name": "r²SCAN+U without spin–orbit coupling or phonons, as the bare bands' conductivity masses, averaged over each edge's carriers at 300 K", "program": "The DFT code and BoltzTraP2 26.3.1"}, "notes": ["A carrier's mass is the harmonic mean over directions.", "The distance to the next band is the least at one k-point, among the states within 0.1 eV of the edge.", "The moments are held in their order, which a real crystal may have lost at 300 K. Another order, even of nearly the same energy, can halve or double a heavy mass.", "Values are capped at 50 mₑ. A heavier mass is only rough, and the interpolation's noise can make it far too light.", "These masses can depend strongly on the U, and with the same U two codes differed by a quarter in one of our tests. Real carriers in such a crystal may hop as small polarons, which are left out.", "Coordinates of k are in the reciprocal axes of the conventional cell.", "The remaining notes are on the crystal's structure and ground state.", "In our tests on oxides, the gap in r²SCAN with a U missed measured ones by 0.5 eV on average, and was about as often too wide as too narrow.", "r²SCAN+U can choose the wrong magnetic order, or give one to a crystal that really has none."], "caution": "Some of these results are doubtful; see the notes after them.", "structure": {"cell": {"a": 4.748, "b": 8.324, "c": 8.94, "beta": 98.43}, "sites": [["V", "4f", 0.0391, 0.0777, 0.3356], ["P", "2e", 0.3293, 0.25, 0.8136], ["P", "2e", 0.4628, 0.25, 0.1483], ["P", "2e", 0.606, 0.25, 0.5447], ["O", "2e", 0.299, 0.25, 0.4614], ["O", "2e", 0.5099, 0.25, 0.9748], ["O", "2e", 0.5917, 0.25, 0.7188], ["O", "2e", 0.7781, 0.25, 0.2277], ["O", "4f", 0.1664, 0.0981, 0.7841], ["O", "4f", 0.2334, 0.5976, 0.4876], ["O", "4f", 0.3142, 0.0972, 0.1811]], "relaxed_in": "r²SCAN+U (U = 1 eV on V)", "starting_structure": "a calculated one from the Materials Project"}, "values": {"electron_mass_mₑ": 5.4, "electron_masses_by_direction_mₑ": {"along b": 1.8, "along a": "over 50", "normal to the ab plane": "over 50"}, "electron_density_of_states_mass_mₑ": 11, "effective_density_of_conduction_states_at_300_K_per_cm3": 9.4e+20, "conduction_bottom_at": "zone-boundary point k = (0, 0.5, 0)", "distance_to_the_next_conduction_band_of_its_spin_eV": 1.88, "hole_mass_mₑ": 6.6, "hole_masses_by_direction_mₑ": {"along b": 3.2, "along a": 7.0, "normal to the ab plane": "over 50"}, "hole_density_of_states_mass_mₑ": 7.1, "effective_density_of_valence_states_at_300_K_per_cm3": 4.7e+20, "valence_top_at": "zone-boundary point k = (0.5, 0.5, 0)", "distance_to_the_next_valence_band_of_its_spin_eV": 0.05}, "ground_state": {"method": "r²SCAN+U", "program": "dft", "energy_above_hull_meV_per_atom": 17, "magnetic_order": "antiferromagnetic"}, "notes_on_the_results": {"notes": ["Electrons, whose edge lies at the zone-boundary point k = (0, 0.5, 0): 1.81 mₑ along b, 160 along a and 11000 normal to the ab plane, with a harmonic mean of 5.37. Their density-of-states mass, with all bands and valleys, is 11.2 mₑ. At the edge's own wavevector, the next band of its spin lies 2.05 eV higher. Among the states within 0.1 eV of the edge, that vertical distance falls to about 1.88 eV.", "Holes, whose edge lies at the zone-boundary point k = (0.5, 0.5, 0): 3.17 mₑ along b, 7.04 along a and 3300 normal to the ab plane, with a harmonic mean of 6.56. Their density-of-states mass, with all bands and valleys, is 7.08 mₑ. At the edge's own wavevector, the next band of its spin lies 0.13 eV lower. Among the states within 0.1 eV of the edge, that vertical distance falls to about 0.05 eV.", "The gap of these bands, 0.90 eV, is well under HSE06's, 1.63, but HSE06 can overstate the gaps of such compounds, so either may be the nearer."], "on_the_method": {"known_error": "We have no test on magnets or on bands as narrow as its electrons' and holes', whose masses depend strongly on the functional and the U, and whose real carriers often hop as small polarons."}}, "run_times": {"this_property": ["r²SCAN+U single point with band energies, 6 runs (30 atoms, 120 k-points, spin-polarised): from 45 s (bands at 1 k-point) to 3.9 min (bands at 320 k-points) on 16 vCPUs (AMD EPYC), summing to 16 min.", "BoltzTraP2, band interpolation and Boltzmann transport (30 atoms, 12 bands, 550 irreducible k-points): 6 s on 4 vCPUs (AMD EPYC).", "Together these used 4.2 vCPU-hours."]}}